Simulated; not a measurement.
{"reaction": "WF2(OH)4 → WF(OH)4 + F", "what": "Loss of F from difluorotetrahydroxotungsten as a radical, in the gas", "ligands": {"OH": "hydroxo"}, "about": "Each species is calculated as one uncharged molecule in vacuum, in its lowest form found, whatever its form in a real solid, liquid or vapour. Molecules are chosen to fill series, and some have never been made.", "series": ["Loss of F from WFₙ(OH)₆₋ₙ as a radical, in the gas"], "method": {"program": "The DFT code, in Gaussian basis sets, with all electrons and scalar relativity (X2C).", "structures": "Shapes, conformers and spins were searched with the learned potential OrbMol-v2. The lowest few of each spin were then relaxed in PBE0-D3(BJ), which also gave the harmonic vibrations. That used x2c-TZVPPall on C and H, and the energies' basis on other atoms.", "energies": "Single points on those structures, each with a search for lower electronic states, in x2c-TZVPPall (quadruple zeta from K on) with added diffuse functions, and with no counterpoise correction. Open shells are unrestricted, and so is a singlet where that lowers it. Each species has the spin that is lowest in ωB97M-V, which is the main method. ωB97M(2) is a double hybrid. Its second-order term can fail badly for a partly filled d shell, above all in the first row.", "CCSD(T)": "On restricted Hartree–Fock orbitals, in x2c-TZVPPall, plus MP2's change on going to x2c-QZVPPall with added diffuse functions. Hf to Hg instead have cc-pwCVTZ-PP and cc-pwCVQZ-PP, with core potentials. The valence is correlated, with any shells just under it, and the rest is frozen. It isn't extrapolated to a complete basis.", "thermal_terms": "An ideal gas at 1 bar, of rigid rotors with PBE0-D3(BJ)'s unscaled harmonic vibrations. The entropy of modes under about 100 cm⁻¹ is damped by Grimme's formula. Only one conformer counts, so entropies and free energies of floppy molecules are rough. All the methods share these terms, and the spin–orbit shift.", "charges_and_bond_orders": "Intrinsic charges and spin populations come from the DFT code's own form of intrinsic atomic orbitals, and bond orders are Wiberg–Mayer indices in similar orbitals.", "spin_orbit_coupling": "Its shift is that of self-consistent two-component PBE0, in a triple-zeta basis with spin–orbit core potentials on heavy atoms. A light degenerate radical has its first-order lowering instead, and a free F, Cl or Br atom has its hydride's shift plus that lowering (an atom's from the DFT code's built-in PBE atom)."}, "check_against_measurements": "On 30 measured transition metals' bond enthalpies (nearly all to F, Cl or methyl, and none of them to Zr or Hf), ωB97M-V is off by a mean of 18 kJ/mol (4.8%), and passes the marks that were set beforehand. Its changes between like molecules are 23% off, and 47 of the 49 clear ones have the right sign. The other methods' mean errors are PBE0-D3(BJ) 3.7%, r²SCAN-D4 6.2%, ωB97M(2) 5.3%, CCSD(T) 3.8% on 25. CCSD(T)'s leaves out 1 case with a free Cu atom or opposed spins, withheld by a rule made after this check showed that such values can be far off.", "check_of_the_search": "Of 139 random reactions that were searched again, with 2.5 times the effort and other random starts, 0 of 263 species and 2 of 32 saddles came out over 4 kJ/mol lower. The largest fall in a barrier was 41 kJ/mol (13%). The reaction enthalpies moved by a mean of 0.1 kJ/mol (0.04%). That leaves out 1 whose repeat hadn't ended.", "products_less_reactants": {"enthalpy_at_298_K_kJ_per_mol": {"ωB97M-V": 439.7, "PBE0-D3(BJ)": 441.0, "r²SCAN-D4": 480.7, "ωB97M(2)": 446.1, "CCSD(T)": 445.2}, "agreement": "The 5 values agree on its sign. They span 41 kJ/mol, or 9% of ωB97M-V's.", "its_parts_kJ_per_mol": {"ωB97M-V electronic energy": 442.6, "spin–orbit shift": -3.5, "PBE0-D3(BJ) zero-point energy": -1.4, "heating to 298 K": 2.0}, "PBE0-D3(BJ)_entropy_at_298_K_J_per_mol_K": 130, "ωB97M-V_Gibbs_energy_at_1_bar_kJ_per_mol": {"298 K": 401, "500 K": 375, "700 K": 350}, "D3(BJ)_dispersion's_part_of_PBE0's_value_kJ_per_mol": 3.0}, "the_broken_bond_in_PBE0-D3(BJ)": {"ligand": "F", "distances_Å": {"W–F": 1.893}, "bond_order": 0.67, "relaxed_force_constant_N_per_m": 316, "ligand's_intrinsic_charge_e": -0.51, "ligand's_Bader_charge_e": -0.67, "electronic_energy_to_part_the_unrelaxed_fragments_kJ_per_mol": 552, "their_relaxation_afterwards_kJ_per_mol": {"the rest": -107, "the ligand": 0}}, "ceilings_on_the_rate": {"method": "A rough ceiling, as no path was searched: the equilibrium constant, times the rate at which the two products would rejoin if every collision of hard spheres 5 Å across did so, and at most kT/h. A barrier to rejoining, a change of spin or the need to line up makes the real rate lower, perhaps by powers of ten. It's the forward rate alone, in the high-pressure limit, so a small molecule at a reactor's pressure can be far slower, and a surface far faster. The rates aren't checked against measurements, and an error of 10 kJ/mol changes one 8-fold at 300 °C. The methods share their entropies, whose error can be tenfold too, and isn't in the spread.", "200 °C": {"log10_of_the_rate_per_s": {"ωB97M-V": -31.8, "PBE0-D3(BJ)": -32.0, "r²SCAN-D4": -36.4, "ωB97M(2)": -32.5, "CCSD(T)": -32.4}, "spread_across_methods_in_powers_of_ten": 4.5, "in_ωB97M-V": {"set_by": "the products' parting", "ΔH_kJ_per_mol": 439, "log10_of_the_prefactor_of_exp(−ΔH/RT)_per_s": 16.6}}, "300 °C": {"log10_of_the_rate_per_s": {"ωB97M-V": -23.4, "PBE0-D3(BJ)": -23.5, "r²SCAN-D4": -27.2, "ωB97M(2)": -24.0, "CCSD(T)": -23.9}, "spread_across_methods_in_powers_of_ten": 3.7, "in_ωB97M-V": {"set_by": "the products' parting", "ΔH_kJ_per_mol": 438, "log10_of_the_prefactor_of_exp(−ΔH/RT)_per_s": 16.5}}, "400 °C": {"log10_of_the_rate_per_s": {"ωB97M-V": -17.5, "PBE0-D3(BJ)": -17.6, "r²SCAN-D4": -20.7, "ωB97M(2)": -18.0, "CCSD(T)": -17.9}, "spread_across_methods_in_powers_of_ten": 3.2, "in_ωB97M-V": {"set_by": "the products' parting", "ΔH_kJ_per_mol": 437, "log10_of_the_prefactor_of_exp(−ΔH/RT)_per_s": 16.4}}}, "species": [{"species": "WF2(OH)4", "name": "difluorotetrahydroxotungsten", "formula": "H4F2O4W", "spin": "singlet", "starts_relaxed": {"by the learned potential": 36, "by DFT, until clearly higher": 3}, "in_PBE0-D3(BJ)": {"bonds_to_the_centre": [{"ligand": "F", "count": 2, "distances_Å": {"W–F": 1.887}, "bond_order": 0.68, "relaxed_force_constant_N_per_m": 358, "ligand's_intrinsic_charge_e": -0.51}, {"ligand": "OH", "count": 1, "distances_Å": {"W–O": 1.906}, "bond_order": 0.88, "relaxed_force_constant_N_per_m": 294, "ligand's_intrinsic_charge_e": -0.36}, {"ligand": "OH", "count": 1, "distances_Å": {"W–O": 1.854}, "bond_order": 1.03, "relaxed_force_constant_N_per_m": 424, "ligand's_intrinsic_charge_e": -0.26}, {"ligand": "OH", "count": 1, "distances_Å": {"W–O": 1.866}, "bond_order": 0.98, "relaxed_force_constant_N_per_m": 394, "ligand's_intrinsic_charge_e": -0.29}, {"ligand": "OH", "count": 1, "distances_Å": {"W–O": 1.881}, "bond_order": 0.97, "relaxed_force_constant_N_per_m": 342, "ligand's_intrinsic_charge_e": -0.3}], "angles_degrees": {"F–W–F": [85], "F–W–O": [81, 84, 85, 87, 98, 99, 166], "O–W–O": [83, 90, 93, 96, 102, 167]}, "centre's_charge_e": {"intrinsic": 2.22, "Bader": 3.36}, "dipole_moment_D": 0.89, "highest_filled_level_eV": -9.43, "orbital_gap_eV": 6.56, "zero_point_energy_kJ_per_mol": 157.1, "entropy_at_298_K_J_per_mol_K": 409, "strongest_harmonic_infrared_bands_[cm⁻¹,km/mol]": [[632, 328], [644, 366], [686, 399], [3893, 436], [3901, 187]], "atoms_Å": "W 0.000 0.000 0.000; F 0.941 1.562 -0.487; F 0.049 -0.410 -1.847; O 1.739 -0.774 0.107; H 2.459 -0.348 -0.361; O -0.533 -1.647 0.664; H 0.080 -2.340 0.920; O -0.173 0.825 1.665; H -0.052 1.765 1.808; O -1.723 0.586 -0.476; H -2.036 0.480 -1.377"}}, {"species": "WF(OH)4", "name": "fluorotetrahydroxotungsten", "formula": "H4FO4W", "spin": "doublet", "⟨S²⟩_in_ωB97M-V": 0.753, "starts_relaxed": {"by the learned potential": 32, "by DFT, until clearly higher": 4}, "in_PBE0-D3(BJ)": {"bonds_to_the_centre": [{"ligand": "F", "count": 1, "distances_Å": {"W–F": 1.824}, "bond_order": 0.81, "relaxed_force_constant_N_per_m": 521, "ligand's_intrinsic_charge_e": -0.44}, {"ligand": "OH", "count": 4, "distances_Å": {"W–O": 1.907}, "bond_order": 0.91, "relaxed_force_constant_N_per_m": 272, "ligand's_intrinsic_charge_e": -0.38}], "angles_degrees": {"F–W–O": [110], "O–W–O": [83, 140]}, "centre's_charge_e": {"intrinsic": 1.97, "Bader": 2.86}, "centre's_intrinsic_spin_population": 0.92, "dipole_moment_D": 0.8, "highest_filled_level_eV": -6.04, "orbital_gap_eV": 4.07, "zero_point_energy_kJ_per_mol": 155.7, "entropy_at_298_K_J_per_mol_K": 380, "strongest_harmonic_infrared_bands_[cm⁻¹,km/mol]": [[580, 281], [669, 375], [723, 183], [882, 479], [3824, 288]], "atoms_Å": "W 0.000 0.000 0.000; F 0.700 0.366 -1.644; O -0.918 -1.670 -0.045; H -0.407 -2.404 0.312; O 0.423 1.411 1.210; H -0.299 2.034 1.346; O 1.261 -0.974 1.045; H 1.744 -0.430 1.675; O -1.762 0.713 0.135; H -2.455 0.058 -0.002"}}, {"species": "F", "name": "fluorine atom", "formula": "F", "smiles": "[F]", "spin": "doublet", "⟨S²⟩_in_ωB97M-V": 0.752}], "run_times": ["search over shapes, conformers and spins, with the learned potential OrbMol-v2, 2 runs (10 to 11 atoms): 57 to 67 s each on 4 vCPUs (AMD EPYC, Intel Xeon).", "PBE0-D3(BJ) relaxations and vibrations, in the DFT code (11 atoms): 430 s on 8 vCPUs (AMD EPYC).", "single points in four functionals, with PBE0's charges and bond orders, in the DFT code (11 atoms): 96 s on 8 vCPUs (AMD EPYC).", "PBE0-D3(BJ) relaxations and vibrations, in the DFT code, 2 runs (1 to 10 atoms): 4 to 1,508 s each on 4 vCPUs (AMD EPYC).", "single points in four functionals, with PBE0's charges and bond orders, in the DFT code, 2 runs (1 to 10 atoms): 3 to 221 s each on 4 vCPUs (AMD EPYC).", "PBE0 single points without and with spin–orbit coupling, in the DFT code, 3 runs (2 to 11 atoms): 3 to 117 s each on 4 vCPUs (AMD EPYC).", "CCSD(T) in a triple-zeta basis, and MP2 in a quadruple-zeta one, in the DFT code, 2 runs (10 to 11 atoms): 165 to 718 s each on 16 vCPUs (AMD EPYC).", "CCSD(T) in a triple-zeta basis, and MP2 in a quadruple-zeta one, in the DFT code (1 atoms): 4 s on 4 vCPUs (AMD EPYC).", "PBE0-D3(BJ) single points of the two unrelaxed fragments, in the DFT code (10 atoms): 22 s on 4 vCPUs (AMD EPYC)."]}